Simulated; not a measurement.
{"material": "amorphous Si₆₆Mg₂₀Ge₁₄ oxide", "nominal_atomic_percent": {"Ge": 5.0, "Mg": 7.14, "O": 64.29, "Si": 23.57}, "how_its_cells_were_made": "The learned potential PET-MAD-S 1.6 cooled 6 melts of about 99 atoms (starting temperature 3700 to 4300 K) at 82 to 95 K/ps, with its pressure corrected to DFT's, to 45% of their starting temperature, and then to 300 K in a few ps. VASP, in r²SCAN+rVV10 without spin, then relaxed each glass's atoms and volume at 0 K. Springs kept the hot anions from pairing. So fast a quench leaves more disorder than a real glass has, and the composition may really crystallise or unmix.", "cell": "Number 1 of 6. One cell's values scatter about the glass's.", "atoms_in_the_cell": {"Ge": 5, "Mg": 7, "O": 65, "Si": 24}, "structure": {"method": "A learned potential's quench, last relaxed in r²SCAN+rVV10 by our DFT code.", "cubic_cell_side_angstrom": 11.2, "positions_angstrom": {"Ge": [[2.62, 3.22, 3.42], [4.94, 2.14, 7.19], [9.07, 9.83, 7.91], [5.34, 6.66, 10.95], [4.81, 9.22, 9.96]], "Mg": [[2.38, 7.36, 0.11], [1.47, 8.95, 3.33], [8.68, 9.03, 2.79], [7.64, 9.57, 11.15], [2.45, 0.16, 9.28], [10.76, 7.5, 0.66], [2.8, 10.92, 1.02]], "O": [[8.63, 1.86, 3.09], [3.21, 1.8, 7.1], [1.7, 9.19, 7.94], [7.91, 0.3, 5.12], [3.42, 5.66, 8.25], [1.17, 9.01, 5.19], [0.8, 8.09, 10.39], [10.16, 1.56, 5.22], [5.31, 1.01, 8.45], [3.94, 7.58, 10.14], [8.54, 8.61, 6.79], [7.36, 10.27, 1.78], [10.96, 3.82, 0.6], [7.6, 8.79, 4.31], [5.18, 8.96, 2.43], [9.08, 3.83, 9.91], [4.62, 2.6, 0.32], [2.38, 1.36, 10.84], [8.34, 3.59, 1.23], [10.21, 1.52, 9.94], [2.69, 8.68, 1.73], [1.9, 4.2, 6.71], [7.69, 4.19, 3.76], [2.06, 2.4, 4.83], [5.85, 6.04, 3.87], [6.2, 2.48, 2.37], [9.1, 10.29, 9.93], [9.87, 10.84, 3.38], [6.77, 6.05, 0.66], [6.19, 8.25, 10.67], [3.45, 3.32, 9.37], [4.91, 9.36, 8.25], [3.88, 5.66, 5.74], [5.52, 10.43, 6.06], [7.59, 1.67, 9.55], [4.28, 6.66, 1.24], [8.27, 6.51, 2.76], [3.54, 7.15, 3.64], [10.33, 8.65, 8.47], [3.43, 10.17, 10.47], [3.47, 1.95, 2.56], [0.7, 1.86, 7.11], [6.2, 10.64, 10.25], [1.32, 10.86, 2.42], [9.35, 2.38, 7.64], [10.19, 11.06, 7.28], [3.56, 8.68, 6.16], [5.81, 1.79, 5.72], [10.87, 8.87, 2.22], [1.22, 3.97, 2.73], [9.41, 5.83, 0.43], [7.54, 10.78, 7.93], [10.4, 11.14, 0.81], [2.38, 3.99, 0.41], [7.98, 6.4, 5.36], [1.7, 6.87, 6.68], [3.86, 4.44, 3.48], [4.88, 0.22, 1.45], [0.54, 10.6, 9.72], [6.06, 7.87, 6.31], [8.71, 8.13, 0.86], [1.04, 6.15, 1.07], [5.33, 5.19, 9.97], [5.26, 3.79, 7.64], [5.75, 0.08, 3.7]], "Si": [[0.54, 9.01, 9.1], [1.95, 2.61, 6.42], [1.09, 4.55, 1.2], [4.41, 4.52, 8.84], [8.15, 6.64, 1.14], [4.3, 5.81, 4.21], [9.13, 0.84, 4.22], [7.57, 7.98, 5.67], [6.7, 0.39, 9.04], [3.14, 2.77, 10.86], [1.97, 8.47, 6.44], [4.87, 1.86, 1.72], [10.35, 11.19, 10.4], [2.69, 5.62, 6.83], [9.45, 4.2, 0.23], [10.36, 1.39, 6.82], [5.89, 10.42, 2.36], [6.29, 0.31, 5.19], [4.0, 7.88, 2.26], [5.02, 9.04, 6.7], [9.01, 2.36, 9.23], [10.98, 10.52, 2.18], [7.44, 5.77, 3.98], [7.69, 3.06, 2.61]]}}, "density": {"method": "The volume that VASP's r²SCAN+rVV10 gave after the learned potential's quench.", "known_error": "It was 4% from the measured density (root mean square) in 45 oxide glasses and dense films.", "g_per_cm3": 2.66}, "thermal_conductivity": {"method": "Calculated by the harmonic theory of Allen and Feldman, in r²SCAN+rVV10 without spin, by our plane-wave PAW DFT code. That relaxed the cell's atoms again at its volume, to 0.003 eV/Å, and found its force constants by perturbation theory, at 500 eV and Γ. They were interpolated to 4×4×4 wavevectors, with the long-ranged forces of the Born charges. A mode's diffusivity sums its couplings to the others by the heat flux, and we gave that sum's delta function a Gaussian's standard deviation of 1.4 meV, which is four spacings of the lower half of the modes. The modes have Bose–Einstein statistics, and the structure is frozen at every temperature. Anharmonicity, the long free paths of sound waves, any electrons' heat and a film's interfaces are left out.", "known_error": "It usually reads low, and it failed its check on films. For about 55 bulk oxide glasses at room temperature, it gave a median 0.8 of the measured value, and 0.65 to 1.1 for eight in ten. About a quarter of those were measured as diffusivities, which we multiplied by our own heat capacities. For 19 oxide and nitride films the median was 0.8 too, but that range was 0.5 to 1.6, and it predicted the changes between one laboratory's films no better than assuming none. In–Zn and In–Ga–Zn oxides read 0.45 to 0.75, and no oxide of Hf or Zr could be checked. Other temperatures are nearly unchecked, and the cold values can be much lower still, as Si₃N₄'s was at 100 K.", "at_300_k_w_per_m_k": 0.892, "along_x_y_and_z_at_300_k_w_per_m_k": [0.866, 0.862, 0.948], "by_temperature_w_per_m_k": {"100 K": 0.45, "150 K": 0.627, "200 K": 0.746, "250 K": 0.83, "300 K": 0.892, "400 K": 0.975, "500 K": 1.03, "600 K": 1.06}}, "dielectric_response": {"method": "Perturbation theory in r²SCAN+rVV10 by our DFT code, on a shifted 2×2×2 mesh, with the ions' part from the harmonic modes at Γ. One soft mode can dominate that part in a cell.", "known_error": "These weren't themselves checked against measurements. In 356 oxide cells both constants were a median 2% above those of a method in VASP, whose static constant erred by about 25% against measured oxides. That one was 1.6 to 1.8 times too high for five of nine films with much La or Zr, and only 0.4 to 0.6 of the four highest measured constants, those of Nb₂O₅, SrTa₂O₆, LaLuO₃ and a bismuth borate.", "electronic_dielectric_constant": 2.35, "static_dielectric_constant": 5.46, "mean_born_charges_e": {"Ge": 3.32, "Mg": 2.03, "O": -1.66, "Si": 3.21}}, "run_times": ["r²SCAN+rVV10 relaxation, perturbation theory with a field and Allen–Feldman sums in our DFT code (101 atoms): 442 s on 16 vCPUs (AMD EPYC)."]}